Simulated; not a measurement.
{"film": "amorphous Hf₂Si₂O₅N₂", "gas": "H₂", "bond": "Hf–N", "reaction": "Hf–N + H₂ → Hf–H + H–N", "method": "Plane-wave PAW DFT in VASP 6.6.1, at Γ, in fixed periodic cells with one molecule and no spin. The learned potential PET-MAD, with D3(BJ), proposed paths from each bond's roomiest sides, chose the bonds that DFT repeats, and chose the optimiser's steps. r²SCAN+rVV10 converged every minimum and saddle on its own forces at 400 eV, and relaxed down both sides of each saddle. Vibrations, and the energies that an outcome or a doubt quotes, are also at those settings. The other energies are single points at those structures, at 600 eV and with harder PAW datasets for most non-metals, in r²SCAN+rVV10, r²SCAN, rev-vdW-DF2 and PBE0-D3(BJ), of which the last three may prefer other structures. The top and the products were also tried as a triplet and with opposed spins, in r²SCAN+rVV10.", "cells": "The film is modelled by 6 periodic cells, with no surface, which were chosen from 12 for a low energy, a wide gap and few dangling bonds. First the learned potential PET-MAD-S 1.6 quenched them from the melt at a median of about 70 K/ps, with springs to keep hot anions from pairing. r²SCAN, in an earlier build of our DFT code, then aged each by keeping whichever of over 100 local disturbances lowered it, and r²SCAN+rVV10 relaxed it to zero stress. This record uses 3 of them, with their atoms relaxed again in VASP.", "atoms_in_a_cell": {"Hf": 20, "N": 20, "O": 50, "Si": 20}, "check_against_measurements": "These reactions missed our check against the literature, which is thin, and covers only H₂O and H₂ at Si–O, Ge–O, Si–Si and Si–N. With zero-point energies, r²SCAN+rVV10's lowest energies of reaction were 0.5 to 1.6 eV under four measured enthalpies, in silica, a sodium silicate and amorphous silicon, with one sign right. That mean error of 1.1 eV, or 530% of their size, misses both our first mark of 35% and the looser 0.3 eV that replaced it. Looking afterwards, we found each measured value between our lowest and typical ones, so these quickly made cells' most strained bonds are probably weaker than those that such measurements see. Only two of three measured orders were right, as H₂ came out harder to free from silicon than from its nitride. Two barriers met their mark of 25% on average, which says little: H₂'s release from silicon was 36% too high, and SiO₂'s typical barrier for H₂O matched a value that a model only extrapolates from the growth of cracks.", "known_errors": "In 14 such reactions of small molecules, all four functionals put the top too low against CCSD(T), by 0.16 to 0.23 eV on average (12 to 18%). So their agreement doesn't bound the error, and a rate may be 10³ to 10⁴ times too high at 25 °C, though tunnelling would raise the true one. Their energies of reaction were 0.03 to 0.05 eV off (4 to 8%). At 26 bonds in films, none of them a sulphide or selenide, our second DFT code agreed in r²SCAN+rVV10 to about 0.01 eV (1 to 2%). So did a 2×2×2 mesh, but for In₂O₃ and silicon's Si–Si, where it was 0.05 to 0.08 eV higher (3 to 13%). The search can miss the molecule's lowest pose near a bond, which leaves a barrier too low. The rest is by the learned potential. In a cell twice as wide, tops moved by 0.05 eV on average (3%) and products by 0.08 eV (13%), mostly down. The choice of random bonds leaves a typical value unsure by about 0.2 eV (11% of a top, and 27% of an energy of reaction), and a lowest value depends on these cells' few most strained bonds. The search is less sure in a film with a metal. In three of six such cases, twice the effort found a top or products 0.3 to 0.4 eV lower (about half the lowest values' mean size). It moved medians by up to 0.4 eV (45% of their mean size) for H₂O, and by up to 1.9 eV (160%) for HBr in Al₂O₃, so a large molecule's typical values in a dense film mean little.", "definitions": "The molecule H–Y splits across one of the film's bonds M–X, to give M–Y and X–H. Here M is Hf, X is N, and Y is the molecule's other H. At a metal, Y usually ends among several cations, of which M is only one and needn't be the nearest, so a film's different bonds can give much the same products. Energies over the free gas include the strain of making room in a cell of fixed volume, which a surface would spare, and which can outweigh the bonds' own energies in a dense film or for a large molecule. The molecule reacts alone, inside the film. A second molecule, a surface, a charge or a radical can lower the barrier greatly. Other reactions, as where H goes to an atom that isn't bonded to M, weren't searched, and may be easier or end lower. These products too may lie lower once they have moved further apart. The top is the path's highest saddle, and the barrier counts from the lowest minimum found before it, which is usually the intact molecule near the bond or bound to M. Its way through the film to that minimum isn't included, and may be the slower step. The potential also proposed other forms of the molecule and of the products near the path's two ends, and the ways between those and the path weren't followed. The energy of reaction is that of the products' lowest form found. Where the film relaxed lower once the gas was taken away, energies count from that. Rates are for one bond, by harmonic transition-state theory, with no tunnelling or back reaction. Only the molecule, M, X and X's own H vibrate, none more softly than 60 cm⁻¹. A prefactor goes with the barrier as given, and so holds the zero-point term. The rate at 1 bar is the rate once there times the chance that a molecule is there, in equilibrium with an ideal gas, and free energies have each gas at 1 bar. The film needn't last at these temperatures.", "search": "The cells have 112 such bonds. The potential searched 24 at random, and 24 more whose tops or products were their cell's lowest in a quicker look at the rest. At the random ones it found a saddle at 18, products that didn't last at 5 and no path at 1. Those counts aren't DFT's.", "summary_eV": {"the lowest top over the free gas": {"r²SCAN+rVV10": 0.49, "r²SCAN": 0.61, "rev-vdW-DF2": 0.57, "PBE0-D3(BJ)": 0.44, "note": "Of the 6 bonds studied, the molecule gives products that would hardly last at 1. M and X stay bonded."}, "the barrier at the bond with the lowest top": {"r²SCAN+rVV10": 0.42, "r²SCAN": 0.42, "rev-vdW-DF2": 0.43, "PBE0-D3(BJ)": 0.42, "note": "Of the 6 bonds studied, the molecule gives products that would hardly last at 1. M and X stay bonded."}, "the lowest energy of reaction": {"r²SCAN+rVV10": -0.5, "r²SCAN": -0.39, "rev-vdW-DF2": -0.29, "PBE0-D3(BJ)": -0.71, "note": "M and X stay bonded."}, "a typical top over the free gas": {"r²SCAN+rVV10": 2.03, "r²SCAN": 2.14, "rev-vdW-DF2": 2.12, "PBE0-D3(BJ)": 1.92, "note": "It's over 3 bonds. M and X stay bonded at 2 of them. A doubt at one of them: With the final settings the products lie 0.03 eV under the top, so they would hardly last, and this top doesn't count as the lowest. A doubt at one of them: The path's own end is only 0.15 eV under its top, so the way on to the products' lowest form may pass higher. A doubt at one of them: With the gas taken from the path's start, the film relaxes to a form 0.27 eV over its first, so energies over the bare film may be too high by as much, and the barrier off by as much."}, "a typical barrier": {"note": "None is given at a metal, where it would mostly measure dragging a bound molecule from another cation to a crowded bond."}, "a typical energy of reaction": {"r²SCAN+rVV10": 1.69, "r²SCAN": 1.81, "rev-vdW-DF2": 1.78, "PBE0-D3(BJ)": 1.54, "note": "It's over 3 bonds. M and X stay bonded at 2 of them. With the final settings the products lie 0.03 eV under the top, so they would hardly last, and this top doesn't count as the lowest. A doubt at one of them: With the gas taken from the path's start, the film relaxes to a form 0.27 eV over its first, so energies over the bare film may be too high by as much, and the barrier off by as much."}}, "methods_agree_on": {"the sign of the lowest energy of reaction": true, "the sign of a typical energy of reaction": true, "the order of the bonds' tops": true, "the order of their energies of reaction": true}, "bonds": [{"cell": 1, "atoms_M_and_X": [2, 32], "chosen_for": "a low top", "outcome": "The path has one saddle. M and X stay bonded in the products.", "over_the_free_gas_and_the_bare_film_eV": {"before the top": {"r²SCAN+rVV10": 0.43, "r²SCAN": 0.55, "rev-vdW-DF2": 0.51, "PBE0-D3(BJ)": 0.35}, "top": {"r²SCAN+rVV10": 0.66, "r²SCAN": 0.79, "rev-vdW-DF2": 0.75, "PBE0-D3(BJ)": 0.59}, "products": {"r²SCAN+rVV10": 0.04, "r²SCAN": 0.14, "rev-vdW-DF2": 0.22, "PBE0-D3(BJ)": -0.19}}, "barrier_eV": {"r²SCAN+rVV10": 0.23, "r²SCAN": 0.23, "rev-vdW-DF2": 0.24, "PBE0-D3(BJ)": 0.23}, "r²SCAN+rVV10": {"zero-point_energies_to_add_eV": {"before the top": 0.22, "top": 0.15, "products": 0.27}, "top's_imaginary_wavenumber_with_the_rest_of_the_film_held_per_cm": 900, "bare_film": {"M's_neighbours_Å": "O 2.02, O 2.05, N 2.05, O 2.06, O 2.07", "X's_neighbours_Å": "Si 1.66, Hf 2.05, Hf 2.21", "angles_at_X_from_M_degrees": [99, 122], "distances_Å": {"M–X": 2.05}, "Bader_charges": {"M": 2.61, "X": -1.95}, "gap_at_Γ_eV": {"r²SCAN+rVV10": 3.65, "PBE0-D3(BJ)": 5.32}}, "before the top": {"distances_Å": {"M–X": 2.08, "M–Y": 2.09, "Y–H": 0.77, "X–H": 1.99}, "Bader_charges": {"M": 2.6, "X": -1.94, "Y": -0.09, "H": 0.08}, "Y's_neighbours_Å": "H 0.77, Hf 2.09", "gap_at_Γ_eV": {"r²SCAN+rVV10": 3.58, "PBE0-D3(BJ)": 5.26}}, "top": {"distances_Å": {"M–X": 2.14, "M–Y": 1.95, "Y–H": 0.98, "X–H": 1.35}, "Bader_charges": {"M": 2.56, "X": -1.87, "Y": -0.36, "H": 0.3}, "gap_at_Γ_eV": {"r²SCAN+rVV10": 3.58, "PBE0-D3(BJ)": 5.25}}, "products": {"distances_Å": {"M–X": 2.2, "M–Y": 1.92, "Y–H": 2.24, "X–H": 1.03}, "Bader_charges": {"M": 2.56, "X": -1.81, "Y": -0.53, "H": 0.41}, "Y's_neighbours_Å": "Hf 1.92, Hf 2.09", "other_bonds_changed": {"made": {"Hf–H(Y)": 1}}, "gap_at_Γ_eV": {"r²SCAN+rVV10": 3.6, "PBE0-D3(BJ)": 5.28}}, "atoms_about_M_at_the_top_Å": "Hf(M) 0.00 0.00 0.00; H(Y) -1.58 -0.52 -1.00; H(H) -1.68 0.46 -0.97; O -0.32 0.52 1.93; O 1.14 0.61 -1.59; O 1.74 -0.73 0.81; O -0.46 -1.95 0.70; N(X) -1.16 1.66 -0.68; O 0.39 -1.56 -2.38; O 1.34 2.74 -0.28; Hf 0.24 2.36 -2.30; Si -1.96 2.67 0.37; O -3.44 -0.58 0.69; O -0.90 0.66 -3.41; O -1.85 -2.66 -2.01; O -3.04 1.95 1.38; N -0.83 3.70 1.19; Si 0.38 4.05 0.05; N -3.48 -0.31 -2.72; Si -2.60 1.02 -3.44; O -2.24 2.58 -2.99; N -0.24 4.31 -1.51; Si -3.30 -2.01 -2.53; O -3.01 3.80 -0.35", "rates": {"25 °C": {"log10_prefactor_per_s": 13.8, "log10_rate_once_there_per_s": 9.9, "log10_rate_at_1_bar_per_s": -6.3, "its_range_over_the_methods": [-8.4, -5.0], "free_energy_of_reaction_eV": 0.62}, "400 °C": {"log10_prefactor_per_s": 13.3, "log10_rate_once_there_per_s": 11.6, "log10_rate_at_1_bar_per_s": 0.7, "its_range_over_the_methods": [-0.2, 1.3], "free_energy_of_reaction_eV": 1.14}, "900 °C": {"log10_prefactor_per_s": 13.1, "log10_rate_once_there_per_s": 12.1, "log10_rate_at_1_bar_per_s": 3.1, "its_range_over_the_methods": [2.6, 3.4], "free_energy_of_reaction_eV": 1.84}}}}, {"cell": 1, "atoms_M_and_X": [4, 39], "chosen_for": "being typical", "no_result": "r²SCAN+rVV10 gave no result here. Other bonds reacted."}, {"cell": 1, "atoms_M_and_X": [9, 21], "chosen_for": "being typical", "outcome": "The path has one saddle. With the rest of the film held, the reacting atoms have no unstable vibration at the top, so their softest stands in for it, and any rate is rougher. M and X stay bonded in the products.", "over_the_free_gas_and_the_bare_film_eV": {"before the top": {"r²SCAN+rVV10": 0.44, "r²SCAN": 0.57, "rev-vdW-DF2": 0.49, "PBE0-D3(BJ)": 0.4}, "top": {"r²SCAN+rVV10": 2.38, "r²SCAN": 2.51, "rev-vdW-DF2": 2.42, "PBE0-D3(BJ)": 2.32}, "products": {"r²SCAN+rVV10": 2.36, "r²SCAN": 2.48, "rev-vdW-DF2": 2.42, "PBE0-D3(BJ)": 2.25}}, "barrier_eV": {"r²SCAN+rVV10": 1.94, "r²SCAN": 1.93, "rev-vdW-DF2": 1.94, "PBE0-D3(BJ)": 1.92}, "r²SCAN+rVV10": {"zero-point_energies_to_add_eV": {"before the top": 0.18, "top": 0.18, "products": 0.23}, "bare_film": {"M's_neighbours_Å": "O 1.99, O 2.11, O 2.18, N 2.20, N 2.34, N 2.41, O 2.42, O 2.65", "X's_neighbours_Å": "Si 1.71, Si 1.74, Hf 2.41, Hf 2.48", "angles_at_X_from_M_degrees": [90, 97, 129], "distances_Å": {"M–X": 2.41}, "Bader_charges": {"M": 2.56, "X": -2.16}, "gap_at_Γ_eV": {"r²SCAN+rVV10": 3.65, "PBE0-D3(BJ)": 5.32}}, "before the top": {"distances_Å": {"M–X": 2.42, "M–Y": 4.28, "Y–H": 0.75, "X–H": 3.2}, "Bader_charges": {"M": 2.56, "X": -2.15, "Y": -0.05, "H": 0.03}, "Y's_neighbours_Å": "H 0.75", "gap_at_Γ_eV": {"r²SCAN+rVV10": 3.6, "PBE0-D3(BJ)": 5.29}}, "top": {"distances_Å": {"M–X": 2.52, "M–Y": 2.32, "Y–H": 0.99, "X–H": 1.24}, "Bader_charges": {"M": 2.53, "X": -2.04, "Y": -0.41, "H": 0.3}, "other_bonds_changed": {"made": {"Hf–H(Y)": 1}, "parted": {"Hf–N(X)": 1, "Hf(M)–O": 1}}, "gap_at_Γ_eV": {"r²SCAN+rVV10": 3.35, "PBE0-D3(BJ)": 5.01}}, "products": {"distances_Å": {"M–X": 2.6, "M–Y": 2.2, "Y–H": 1.13, "X–H": 1.12}, "Bader_charges": {"M": 2.52, "X": -2.01, "Y": -0.48, "H": 0.35}, "Y's_neighbours_Å": "Hf 1.95, Hf 2.20", "other_bonds_changed": {"made": {"Hf–H(Y)": 1}, "parted": {"Hf–N(X)": 1, "Hf(M)–O": 1}}, "gap_at_Γ_eV": {"r²SCAN+rVV10": 3.38, "PBE0-D3(BJ)": 5.04}}, "atoms_about_M_at_the_top_Å": "Hf(M) 0.00 0.00 0.00; O 0.45 1.88 -0.49; O 1.38 -0.31 1.50; O -2.13 0.38 -0.18; H(H) 0.63 0.27 -2.09; N 0.31 -2.03 -0.80; N -0.67 1.26 1.80; H(Y) -0.29 0.63 -2.22; N(X) 1.78 -0.06 -1.78; O -1.34 -1.56 1.52; Si 0.83 0.87 2.46; Si 1.54 -1.75 -1.94; O -1.77 -0.80 -2.68; Hf -3.13 0.65 -1.92; Si 2.33 1.26 -2.78; Hf -0.67 0.12 -4.05; O 2.93 -2.51 -1.45; O -1.86 1.58 -3.44; N 1.27 1.12 -4.14; O 4.00 0.97 -2.94", "rates": {"25 °C": {"log10_prefactor_per_s": 12.6, "log10_rate_once_there_per_s": -20.2, "log10_rate_at_1_bar_per_s": -35.9, "its_range_over_the_methods": [-38.0, -34.9], "free_energy_of_reaction_eV": 2.9}, "400 °C": {"log10_prefactor_per_s": 12.4, "log10_rate_once_there_per_s": -2.2, "log10_rate_at_1_bar_per_s": -12.6, "its_range_over_the_methods": [-13.6, -12.2], "free_energy_of_reaction_eV": 3.43}, "900 °C": {"log10_prefactor_per_s": 12.2, "log10_rate_once_there_per_s": 3.8, "log10_rate_at_1_bar_per_s": -4.8, "its_range_over_the_methods": [-5.3, -4.5], "free_energy_of_reaction_eV": 4.15}}}, "doubts": ["Some of these results are doubtful; see the notes after them."], "notes_on_the_results": {"doubts": ["With the final settings the products lie 0.03 eV under the top, so they would hardly last, and this top doesn't count as the lowest."]}}, {"cell": 1, "atoms_M_and_X": [15, 23], "chosen_for": "being typical", "outcome": "The path has one saddle. With the rest of the film held, the reacting atoms have no unstable vibration at the top, so their softest stands in for it, and any rate is rougher. The products' lowest form is 0.65 eV under the path's own end.", "over_the_free_gas_and_the_bare_film_eV": {"before the top": {"r²SCAN+rVV10": 1.0, "r²SCAN": 1.13, "rev-vdW-DF2": 1.04, "PBE0-D3(BJ)": 0.92}, "top": {"r²SCAN+rVV10": 2.04, "r²SCAN": 2.16, "rev-vdW-DF2": 2.1, "PBE0-D3(BJ)": 1.99}, "products": {"r²SCAN+rVV10": 1.23, "r²SCAN": 1.34, "rev-vdW-DF2": 1.3, "PBE0-D3(BJ)": 1.09}}, "barrier_eV": {"r²SCAN+rVV10": 1.04, "r²SCAN": 1.03, "rev-vdW-DF2": 1.05, "PBE0-D3(BJ)": 1.07}, "r²SCAN+rVV10": {"zero-point_energies_to_add_eV": {"before the top": 0.18, "top": 0.2, "products": 0.3}, "bare_film": {"M's_neighbours_Å": "O 2.09, N 2.17, N 2.21, O 2.22, O 2.32, O 2.33, N 2.46, O 2.54", "X's_neighbours_Å": "Si 1.77, Hf 2.16, Hf 2.16, Hf 2.46", "angles_at_X_from_M_degrees": [94, 94, 127], "distances_Å": {"M–X": 2.46}, "Bader_charges": {"M": 2.54, "X": -1.91}, "gap_at_Γ_eV": {"r²SCAN+rVV10": 3.65, "PBE0-D3(BJ)": 5.32}}, "before the top": {"distances_Å": {"M–X": 2.48, "M–Y": 2.98, "Y–H": 0.74, "X–H": 3.34}, "Bader_charges": {"M": 2.54, "X": -1.91, "Y": 0.03, "H": -0.07}, "Y's_neighbours_Å": "H 0.74", "gap_at_Γ_eV": {"r²SCAN+rVV10": 3.59, "PBE0-D3(BJ)": 5.27}}, "top": {"distances_Å": {"M–X": 3.06, "M–Y": 1.82, "Y–H": 1.07, "X–H": 1.2}, "Bader_charges": {"M": 2.45, "X": -1.79, "Y": -0.41, "H": 0.32}, "gap_at_Γ_eV": {"r²SCAN+rVV10": 3.39, "PBE0-D3(BJ)": 5.0}}, "products": {"distances_Å": {"M–X": 3.71, "M–Y": 1.88, "Y–H": 3.2, "X–H": 1.04}, "Bader_charges": {"M": 2.49, "X": -1.8, "Y": -0.5, "H": 0.45}, "Y's_neighbours_Å": "Hf 1.88, Hf 1.95", "other_bonds_changed": {"made": {"Hf–H(Y)": 1}, "parted": {"Hf–O": 1}}, "gap_at_Γ_eV": {"r²SCAN+rVV10": 3.39, "PBE0-D3(BJ)": 5.1}}, "atoms_about_M_at_the_top_Å": "Hf(M) 0.00 0.00 0.00; H(Y) 1.06 -0.50 -1.39; H(H) 1.92 -0.06 -0.93; N -1.14 -0.86 1.61; O 1.26 -1.71 0.62; N -0.31 2.08 0.75; O -2.15 0.24 -0.65; O 1.36 0.48 1.75; O -0.88 -1.75 -1.15; O 0.30 1.48 -1.89; Si 0.42 1.76 2.24; N(X) 3.01 0.17 -0.51; Si 0.21 -2.95 -1.51; Hf 3.07 1.49 1.24; Hf 3.09 -2.02 -0.30; N 1.76 -2.62 -2.03; O 2.65 2.91 -0.04; N 2.54 -0.20 -3.32; Si 3.72 0.20 -2.13; Si 2.33 -1.90 -3.49; O 4.57 -1.17 -1.84; O 5.05 1.60 0.90; N 4.56 1.57 -2.56", "rates": {"25 °C": {"log10_prefactor_per_s": 12.0, "log10_rate_once_there_per_s": -5.5, "log10_rate_at_1_bar_per_s": -30.6, "its_range_over_the_methods": [-32.6, -29.7], "free_energy_of_reaction_eV": 1.84}, "400 °C": {"log10_prefactor_per_s": 11.9, "log10_rate_once_there_per_s": 4.2, "log10_rate_at_1_bar_per_s": -10.3, "its_range_over_the_methods": [-11.2, -10.0], "free_energy_of_reaction_eV": 2.37}, "900 °C": {"log10_prefactor_per_s": 11.8, "log10_rate_once_there_per_s": 7.3, "log10_rate_at_1_bar_per_s": -3.5, "its_range_over_the_methods": [-4.0, -3.3], "free_energy_of_reaction_eV": 3.1}}}, "doubts": ["Some of these results are doubtful; see the notes after them."], "notes_on_the_results": {"doubts": ["The path's own end is only 0.15 eV under its top, so the way on to the products' lowest form may pass higher."]}}, {"cell": 2, "atoms_M_and_X": [3, 33], "chosen_for": "being typical", "outcome": "The path has one saddle. The barrier counts from another minimum of the molecule's, which lies 0.28 eV under the path's start. M and X stay bonded in the products.", "over_the_free_gas_and_the_bare_film_eV": {"before the top": {"r²SCAN+rVV10": -0.29, "r²SCAN": -0.17, "rev-vdW-DF2": -0.25, "PBE0-D3(BJ)": -0.31}, "top": {"r²SCAN+rVV10": 1.66, "r²SCAN": 1.77, "rev-vdW-DF2": 1.84, "PBE0-D3(BJ)": 1.44}, "products": {"r²SCAN+rVV10": 1.49, "r²SCAN": 1.6, "rev-vdW-DF2": 1.63, "PBE0-D3(BJ)": 1.26}}, "barrier_eV": {"r²SCAN+rVV10": 1.95, "r²SCAN": 1.94, "rev-vdW-DF2": 2.09, "PBE0-D3(BJ)": 1.76}, "r²SCAN+rVV10": {"zero-point_energies_to_add_eV": {"before the top": 0.09, "top": 0.18, "products": 0.2}, "top's_imaginary_wavenumber_with_the_rest_of_the_film_held_per_cm": 73, "bare_film": {"M's_neighbours_Å": "O 1.98, N 2.20, N 2.21, N 2.22, O 2.23, O 2.39, N 2.81", "X's_neighbours_Å": "Hf 2.06, Hf 2.17, Hf 2.20, Hf 2.22", "angles_at_X_from_M_degrees": [94, 112, 113], "distances_Å": {"M–X": 2.22}, "Bader_charges": {"M": 2.52, "X": -1.71}, "gap_at_Γ_eV": {"r²SCAN+rVV10": 3.14, "PBE0-D3(BJ)": 4.85}}, "before the top": {"distances_Å": {"M–X": 2.22, "M–Y": 6.17, "Y–H": 0.76, "X–H": 6.93}, "Bader_charges": {"M": 2.51, "X": -1.71, "Y": -0.01, "H": 0.01}, "Y's_neighbours_Å": "H 0.76", "gap_at_Γ_eV": {"r²SCAN+rVV10": 3.14, "PBE0-D3(BJ)": 4.85}}, "top": {"distances_Å": {"M–X": 2.33, "M–Y": 2.24, "Y–H": 1.9, "X–H": 1.04}, "Bader_charges": {"M": 2.53, "X": -1.58, "Y": -0.55, "H": 0.39}, "other_bonds_changed": {"made": {"Hf(M)–O": 1, "Hf–H(Y)": 1}, "parted": {"Hf–O": 1}}, "gap_at_Γ_eV": {"r²SCAN+rVV10": 3.21, "PBE0-D3(BJ)": 4.91}}, "products": {"distances_Å": {"M–X": 2.43, "M–Y": 2.11, "Y–H": 3.15, "X–H": 1.06}, "Bader_charges": {"M": 2.54, "X": -1.64, "Y": -0.54, "H": 0.47}, "Y's_neighbours_Å": "Hf 2.08, Hf 2.11", "other_bonds_changed": {"made": {"Hf(M)–O": 1, "Hf–H(Y)": 1}, "parted": {"Hf–O": 1}}, "gap_at_Γ_eV": {"r²SCAN+rVV10": 3.17, "PBE0-D3(BJ)": 4.86}}, "atoms_about_M_at_the_top_Å": "Hf(M) 0.00 0.00 0.00; O 0.02 -1.94 0.77; O 0.51 -1.41 -1.52; H(Y) -1.45 1.63 -0.51; N 1.37 0.09 1.81; N -1.58 0.03 1.65; O -2.01 -0.61 -0.92; N(X) 0.25 1.17 -2.00; O 1.01 2.43 0.08; H(H) -0.03 2.11 -1.69; Si -2.78 -0.20 0.50; N 2.91 0.39 -0.42; Hf 2.15 1.94 -1.51; Hf 0.82 -0.54 -3.31; Hf -1.93 1.37 -2.54; O -1.19 -0.53 -3.56; O -3.92 0.89 0.20; O 2.72 0.56 -3.02; O -3.07 2.96 -2.24; O 0.98 1.26 -4.63", "rates": {"25 °C": {"log10_prefactor_per_s": 10.5, "log10_rate_once_there_per_s": -22.5, "log10_rate_at_1_bar_per_s": -23.6, "its_range_over_the_methods": [-26.6, -20.0], "free_energy_of_reaction_eV": 1.99}, "400 °C": {"log10_prefactor_per_s": 10.9, "log10_rate_once_there_per_s": -3.7, "log10_rate_at_1_bar_per_s": -6.9, "its_range_over_the_methods": [-8.2, -5.3], "free_energy_of_reaction_eV": 2.5}, "900 °C": {"log10_prefactor_per_s": 10.9, "log10_rate_once_there_per_s": 2.6, "log10_rate_at_1_bar_per_s": -1.2, "its_range_over_the_methods": [-2.0, -0.3], "free_energy_of_reaction_eV": 3.17}}}, "doubts": ["Some of these results are doubtful; see the notes after them."], "notes_on_the_results": {"doubts": ["With the gas taken from the path's start, the film relaxes to a form 0.27 eV over its first, so energies over the bare film may be too high by as much, and the barrier off by as much."]}}, {"cell": 2, "atoms_M_and_X": [4, 37], "chosen_for": "a low top", "outcome": "The path has one saddle. M and X stay bonded in the products.", "over_the_free_gas_and_the_bare_film_eV": {"before the top": {"r²SCAN+rVV10": 0.07, "r²SCAN": 0.2, "rev-vdW-DF2": 0.14, "PBE0-D3(BJ)": 0.02}, "top": {"r²SCAN+rVV10": 0.49, "r²SCAN": 0.61, "rev-vdW-DF2": 0.57, "PBE0-D3(BJ)": 0.44}, "products": {"r²SCAN+rVV10": -0.27, "r²SCAN": -0.16, "rev-vdW-DF2": -0.12, "PBE0-D3(BJ)": -0.43}}, "barrier_eV": {"r²SCAN+rVV10": 0.42, "r²SCAN": 0.42, "rev-vdW-DF2": 0.43, "PBE0-D3(BJ)": 0.42}, "r²SCAN+rVV10": {"zero-point_energies_to_add_eV": {"before the top": 0.14, "top": 0.1, "products": 0.24}, "top's_imaginary_wavenumber_with_the_rest_of_the_film_held_per_cm": 971, "bare_film": {"M's_neighbours_Å": "O 1.98, N 2.01, N 2.10, O 2.23, O 2.24", "X's_neighbours_Å": "Hf 2.01, Hf 2.15, Hf 2.32, Hf 2.53", "angles_at_X_from_M_degrees": [96, 103, 151], "distances_Å": {"M–X": 2.01}, "Bader_charges": {"M": 2.42, "X": -1.72}, "gap_at_Γ_eV": {"r²SCAN+rVV10": 3.14, "PBE0-D3(BJ)": 4.85}}, "before the top": {"distances_Å": {"M–X": 2.01, "M–Y": 2.75, "Y–H": 0.76, "X–H": 2.61}, "Bader_charges": {"M": 2.43, "X": -1.72, "Y": -0.06, "H": 0.02}, "Y's_neighbours_Å": "H 0.76", "gap_at_Γ_eV": {"r²SCAN+rVV10": 3.19, "PBE0-D3(BJ)": 4.87}}, "top": {"distances_Å": {"M–X": 2.09, "M–Y": 2.11, "Y–H": 0.98, "X–H": 1.42}, "Bader_charges": {"M": 2.44, "X": -1.65, "Y": -0.39, "H": 0.25}, "gap_at_Γ_eV": {"r²SCAN+rVV10": 3.04, "PBE0-D3(BJ)": 4.71}}, "products": {"distances_Å": {"M–X": 2.16, "M–Y": 1.99, "Y–H": 1.9, "X–H": 1.04}, "Bader_charges": {"M": 2.45, "X": -1.62, "Y": -0.56, "H": 0.37}, "Y's_neighbours_Å": "Hf 1.99, Hf 2.04", "other_bonds_changed": {"made": {"Hf–H(Y)": 1}}, "gap_at_Γ_eV": {"r²SCAN+rVV10": 2.93, "PBE0-D3(BJ)": 4.6}}, "atoms_about_M_at_the_top_Å": "Hf(M) 0.00 0.00 0.00; H(H) -0.81 -1.62 0.85; O -1.22 1.09 -1.17; N(X) -1.29 -1.57 -0.48; N -1.04 1.12 1.43; H(Y) -0.25 -1.34 1.61; O 1.73 0.33 1.33; O 1.49 0.30 -1.65; N 1.41 -3.02 0.33; Hf 0.02 -3.02 -1.46; Si -0.91 1.14 3.13; Hf 2.63 -1.53 1.67; Hf -3.16 -0.08 -1.47; O -0.07 -1.72 -3.15; O 0.29 0.20 3.79; Hf -2.88 -3.22 0.00; O -2.00 -3.27 2.03; O -4.14 -1.59 -0.46; O -1.26 -4.34 -0.67; Hf -2.18 -1.86 3.70", "rates": {"25 °C": {"log10_prefactor_per_s": 13.3, "log10_rate_once_there_per_s": 6.2, "log10_rate_at_1_bar_per_s": -2.5, "its_range_over_the_methods": [-4.6, -1.6], "free_energy_of_reaction_eV": 0.28}, "400 °C": {"log10_prefactor_per_s": 12.8, "log10_rate_once_there_per_s": 9.6, "log10_rate_at_1_bar_per_s": 2.5, "its_range_over_the_methods": [1.5, 2.9], "free_energy_of_reaction_eV": 0.78}, "900 °C": {"log10_prefactor_per_s": 12.5, "log10_rate_once_there_per_s": 10.7, "log10_rate_at_1_bar_per_s": 4.2, "its_range_over_the_methods": [3.7, 4.4], "free_energy_of_reaction_eV": 1.47}}}}, {"cell": 3, "atoms_M_and_X": [4, 27], "chosen_for": "low products", "outcome": "The path has one saddle. The barrier counts from another minimum of the molecule's, which lies 0.35 eV under the path's start. M and X stay bonded in the products.", "over_the_free_gas_and_the_bare_film_eV": {"before the top": {"r²SCAN+rVV10": 0.36, "r²SCAN": 0.48, "rev-vdW-DF2": 0.43, "PBE0-D3(BJ)": 0.3}, "top": {"r²SCAN+rVV10": 0.82, "r²SCAN": 0.94, "rev-vdW-DF2": 0.9, "PBE0-D3(BJ)": 0.76}, "products": {"r²SCAN+rVV10": -0.5, "r²SCAN": -0.39, "rev-vdW-DF2": -0.29, "PBE0-D3(BJ)": -0.71}}, "barrier_eV": {"r²SCAN+rVV10": 0.46, "r²SCAN": 0.45, "rev-vdW-DF2": 0.47, "PBE0-D3(BJ)": 0.46}, "r²SCAN+rVV10": {"zero-point_energies_to_add_eV": {"before the top": 0.18, "top": 0.12, "products": 0.26}, "top's_imaginary_wavenumber_with_the_rest_of_the_film_held_per_cm": 390, "bare_film": {"M's_neighbours_Å": "N 2.05, O 2.07, N 2.16, O 2.21, N 2.27, O 2.28", "X's_neighbours_Å": "Si 1.68, Hf 2.05, Hf 2.10", "angles_at_X_from_M_degrees": [116, 130], "distances_Å": {"M–X": 2.05}, "Bader_charges": {"M": 2.53, "X": -1.93}, "gap_at_Γ_eV": {"r²SCAN+rVV10": 3.23, "PBE0-D3(BJ)": 4.96}}, "before the top": {"distances_Å": {"M–X": 2.07, "M–Y": 2.32, "Y–H": 0.76, "X–H": 2.76}, "Bader_charges": {"M": 2.54, "X": -1.93, "Y": 0.05, "H": -0.06}, "Y's_neighbours_Å": "H 0.76, Hf 2.32", "gap_at_Γ_eV": {"r²SCAN+rVV10": 3.19, "PBE0-D3(BJ)": 4.91}}, "top": {"distances_Å": {"M–X": 2.15, "M–Y": 2.18, "Y–H": 0.88, "X–H": 1.53}, "Bader_charges": {"M": 2.53, "X": -1.88, "Y": -0.36, "H": 0.28}, "gap_at_Γ_eV": {"r²SCAN+rVV10": 3.21, "PBE0-D3(BJ)": 4.94}}, "products": {"distances_Å": {"M–X": 2.24, "M–Y": 2.14, "Y–H": 2.19, "X–H": 1.04}, "Bader_charges": {"M": 2.53, "X": -1.82, "Y": -0.56, "H": 0.45}, "Y's_neighbours_Å": "Hf 1.95, Hf 2.14", "other_bonds_changed": {"made": {"Hf–H(Y)": 1}, "parted": {"Hf–N": 1}}, "gap_at_Γ_eV": {"r²SCAN+rVV10": 3.24, "PBE0-D3(BJ)": 4.97}}, "atoms_about_M_at_the_top_Å": "Hf(M) 0.00 0.00 0.00; O -1.30 -0.37 -1.56; H(H) 1.02 -1.73 -0.62; N(X) 1.94 -0.52 -0.76; H(Y) 0.21 -2.08 -0.62; N -0.01 2.07 -0.76; O 0.68 1.21 1.72; N -1.17 -1.55 1.09; O -1.74 0.96 1.07; Si -2.16 -0.37 1.91; Si 3.22 0.19 0.08; Hf -1.87 -2.38 -1.34; O 3.02 -0.16 1.68; N 3.04 1.95 -0.03; Hf 2.60 -1.36 -2.61; O 2.11 0.63 -3.37; O 2.02 -3.14 -1.55; O -0.56 -3.41 -2.78; O 0.95 -4.33 0.64; N -1.38 -4.26 -0.42; Hf 0.61 -4.55 -1.40", "rates": {"25 °C": {"log10_prefactor_per_s": 13.5, "log10_rate_once_there_per_s": 5.8, "log10_rate_at_1_bar_per_s": -8.4, "its_range_over_the_methods": [-10.4, -7.4], "free_energy_of_reaction_eV": 0.07}, "400 °C": {"log10_prefactor_per_s": 13.0, "log10_rate_once_there_per_s": 9.6, "log10_rate_at_1_bar_per_s": -0.2, "its_range_over_the_methods": [-1.1, 0.2], "free_energy_of_reaction_eV": 0.59}, "900 °C": {"log10_prefactor_per_s": 12.7, "log10_rate_once_there_per_s": 10.8, "log10_rate_at_1_bar_per_s": 2.6, "its_range_over_the_methods": [2.1, 2.9], "free_energy_of_reaction_eV": 1.29}}}}], "run_times": ["r²SCAN+rVV10 relaxation of the film alone, in VASP, 3 runs (110 atoms): 228 to 423 s each on 16 vCPUs (AMD EPYC, Intel Xeon).", "a search for the reaction's paths with the learned potential PET-MAD and D3(BJ), 3 runs (112 atoms): 3,383 to 7,719 s each on 8 vCPUs (AMD EPYC, Intel Xeon).", "r²SCAN+rVV10 search for the saddle and its two sides, in VASP, with the learned potential PET-MAD choosing the steps, 7 runs (112 atoms): 1,718 to 7,667 s each on 16 vCPUs (AMD EPYC, Intel Xeon).", "r²SCAN+rVV10 relaxation of the products, in VASP, with the learned potential PET-MAD choosing the steps, 7 runs (112 atoms): 265 to 566 s each on 16 vCPUs (AMD EPYC, Intel Xeon).", "single points in r²SCAN+rVV10, then rev-vdW-DF2, then r²SCAN, then PBE0-D3(BJ), in VASP, 22 runs (2 to 112 atoms): 162 to 7,254 s each on 16 vCPUs (AMD EPYC, Intel Xeon).", "r²SCAN+rVV10 vibrations of the reacting atoms, by finite differences, in VASP, 24 runs (110 to 112 atoms): 831 to 3,695 s each on 16 vCPUs (AMD EPYC, Intel Xeon).", "r²SCAN+rVV10 single points with no spin, opposed spins and as a triplet, in VASP, 12 runs (112 atoms): 907 to 3,652 s each on 16 vCPUs (AMD EPYC, Intel Xeon).", "r²SCAN+rVV10 relaxation of the film once the gas is taken out, in VASP, with the learned potential PET-MAD choosing the steps, 6 runs (110 atoms): 272 to 673 s each on 16 vCPUs (AMD EPYC, Intel Xeon).", "r²SCAN+rVV10 relaxation and vibrations of the free gas, in VASP (2 atoms): 198 s on 16 vCPUs (AMD EPYC)."]}